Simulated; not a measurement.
{"material": "amorphous Hf₉₁Si₉ oxide", "family": "optical oxide films and glasses", "design": {"base": "Hf", "second": "Si", "second_percent": 9, "third": null, "third_percent": 0, "fourth": null, "fourth_percent": 0}, "nominal_atomic_percent": {"Hf": 30.33, "O": 66.67, "Si": 3.0}, "method": "One cell of this glass, which learned potentials quenched from the melt and DFT then relaxed. One cell's values scatter about the glass's. Springs kept the hot anions from pairing. So fast a quench leaves more disorder than a real glass has, and the composition may really crystallise or unmix. VASP then calculated the cells in r²SCAN+rVV10 at one k-point, without spin. A cell counts as relaxed if no force is over 0.15 eV/Å. A learned potential proposes how the ions follow a strain or a field, and directions in which it slides are pinned. That can leave one cell's modulus a fifth too high. The moduli are Voigt's averages, an upper bound. Neighbours are counted within 1.32 times the cation's usual distance to its three nearest anions, and their means are over the cations. The mean bond length averages each kind of bond's median. The formation energy is from the elements' crystals and molecules, whose runs had their own cutoff and k-meshes, with no correction. The electrons' responses are plain r²SCAN's. The spectrum is of independent electrons on a finer mesh, with the empty bands raised by HSE06's shift. Tauc's line is fitted where α is 30,000 to 200,000 per cm, and no gap is given where it ends well below the cells' lowest transitions. The index is at 633 nm, from ε∞ in a finite field, with that spectrum's dispersion.", "check_against_measurements": {"summary": "Against measurements on dense films and bulk glasses of oxides and oxynitrides, this method's mean error, and its root-mean-square error in a change, were: density 1% low and 5% (45 cases); Young's modulus 18% low and 21% (29 cases); index 1% high and 3% (34 cases); dielectric constant κ 3% low and 37% (76 cases); Tauc gap 13% low and 23% (31 cases, and 1 with no value). Over amorphous materials of all sorts, they were 1% high and 2% for 50 bond lengths, and 1% high and 13% for 53 coordination numbers. No formation energy or thermal conductivity was compared.", "properties": {"density": {"bar": "met", "least_change_taken_as_resolved": "12%"}, "Young's modulus": {"bar": "missed, with an error in a change of 21% (23% among films), against a bar of 11% and 64% for predicting no change", "least_change_taken_as_resolved": "26%"}, "refractive index": {"bar": "missed, with an error in a change of 4.1% among films, against a bar of 3.5% and 19% for predicting no change", "least_change_taken_as_resolved": "7%"}, "dielectric constant κ": {"bar": "missed, with an error in a change of 37% (45% among films), against a bar of 15% and 90% for predicting no change", "least_change_taken_as_resolved": "57%"}, "Tauc gap": {"bar": "missed, with an error in a change of 23%, against a bar of 9% and 39% for predicting no change", "least_change_taken_as_resolved": "26%"}, "mean bond length": {"bar": "missed, with an error in a change of 2.7% among films, against a bar of 2% and 22% for predicting no change", "least_change_taken_as_resolved": "4%"}, "mean coordination number": {"bar": "missed, with an error in a change of 13% (15% among films), against a bar of 10% and 69% for predicting no change", "least_change_taken_as_resolved": "17%"}}}, "atoms_in_the_cell": {"Hf": 30, "O": 66, "Si": 3}, "density_g_per_cm3": 8.787, "youngs_modulus_gpa": 161.033, "mean_coordination": 6.121, "mean_bond_length_angstrom": 2.067, "formation_energy_ev_per_atom": -3.658, "static_dielectric_constant": 17.871, "refractive_index": 2.043, "tauc_gap_ev": 5.698, "bulk_modulus_gpa": 141.53, "shear_modulus_gpa": 61.446, "electronic_dielectric_constant": 4.06, "hse06_gap_between_levels_at_gamma_ev": 5.597, "failures": [], "structure_from_the_learned_potential": {"cubic_cell_side_angstrom": 10.747, "positions_angstrom": {"Hf": [[3.403, 8.109, 10.734], [1.241, 5.747, 9.485], [7.873, 1.615, 1.5], [0.693, 10.499, 9.56], [10.567, 8.28, 7.158], [8.518, 2.824, 4.75], [0.086, 0.815, 5.758], [6.539, 10.055, 9.544], [10.037, 4.572, 7.016], [0.526, 6.064, 1.771], [3.16, 2.691, 10.35], [3.223, 1.189, 4.802], [10.15, 2.823, 9.92], [2.31, 3.444, 7.073], [8.609, 6.522, 4.191], [3.034, 9.069, 7.443], [4.895, 10.625, 1.611], [2.549, 9.147, 3.605], [0.422, 1.112, 2.342], [1.472, 6.52, 4.855], [3.174, 3.803, 3.015], [5.277, 6.897, 3.425], [8.645, 7.489, 9.613], [6.935, 3.975, 9.125], [7.339, 9.941, 3.755], [6.651, 7.447, 6.982], [9.563, 9.002, 1.525], [7.845, 4.903, 1.462], [4.308, 5.845, 8.363], [5.101, 3.607, 5.311]], "O": [[0.273, 4.654, 0.194], [9.525, 5.49, 2.667], [10.287, 7.075, 5.359], [3.338, 7.437, 4.309], [8.86, 0.027, 2.409], [2.026, 2.19, 2.662], [7.674, 10.702, 7.978], [0.368, 10.192, 0.971], [0.603, 3.629, 8.345], [9.999, 1.045, 9.134], [8.002, 3.174, 0.034], [1.808, 6.822, 0.391], [9.88, 2.52, 6.338], [1.158, 10.652, 4.103], [7.033, 9.273, 5.795], [10.322, 8.786, 9.17], [9.063, 4.753, 5.228], [3.489, 2.091, 8.418], [1.051, 10.047, 7.493], [4.925, 10.59, 8.22], [6.643, 0.674, 0.244], [7.916, 0.756, 5.234], [3.765, 0.018, 3.303], [6.936, 3.343, 5.745], [4.687, 1.643, 6.212], [2.819, 3.294, 5.058], [4.637, 7.662, 7.246], [9.579, 9.936, 6.265], [5.919, 4.507, 1.389], [6.363, 5.596, 7.891], [4.331, 6.501, 1.741], [1.638, 5.157, 3.266], [6.128, 2.297, 8.365], [5.001, 4.238, 9.88], [8.73, 8.448, 3.355], [1.715, 7.835, 6.419], [8.62, 7.552, 7.444], [3.335, 4.282, 0.979], [7.901, 3.192, 2.814], [4.709, 6.545, 10.232], [1.378, 1.82, 10.36], [1.199, 4.99, 6.229], [6.769, 6.689, 5.11], [2.677, 7.152, 8.758], [4.592, 2.452, 3.697], [4.62, 5.043, 4.006], [8.196, 9.131, 0.087], [1.771, 1.571, 6.366], [6.442, 0.683, 2.76], [8.852, 3.902, 8.486], [0.936, 7.726, 3.092], [5.791, 8.89, 3.086], [10.207, 1.745, 3.993], [9.895, 7.227, 0.665], [5.094, 9.296, 0.065], [4.062, 1.373, 0.647], [3.112, 9.128, 1.686], [4.106, 4.467, 6.869], [6.801, 8.149, 8.965], [7.144, 6.361, 2.671], [2.731, 4.554, 8.964], [7.819, 5.755, 10.344], [10.51, 6.292, 8.269], [9.915, 2.073, 1.138], [3.252, 10.001, 5.674], [2.601, 9.585, 9.506]], "Si": [[7.999, 10.417, 6.473], [4.882, 1.425, 7.83], [4.714, 5.26, 0.602]]}}, "structure_relaxed_by_dft": {"cubic_cell_side_angstrom": 10.707, "positions_angstrom": {"Hf": [[3.381, 8.074, 10.705], [1.238, 5.716, 9.439], [7.837, 1.621, 1.494], [0.697, 10.476, 9.533], [10.531, 8.258, 7.133], [8.5, 2.824, 4.733], [0.082, 0.808, 5.753], [6.524, 9.993, 9.531], [9.995, 4.586, 6.979], [0.533, 6.023, 1.768], [3.153, 2.681, 10.307], [3.189, 1.206, 4.752], [10.099, 2.822, 9.879], [2.303, 3.424, 7.049], [8.569, 6.5, 4.16], [3.043, 9.059, 7.417], [4.886, 10.568, 1.616], [2.537, 9.116, 3.613], [0.423, 1.111, 2.336], [1.466, 6.496, 4.845], [3.195, 3.815, 3.004], [5.264, 6.882, 3.415], [8.624, 7.445, 9.573], [6.907, 3.944, 9.058], [7.32, 9.925, 3.74], [6.62, 7.425, 6.954], [9.535, 8.962, 1.53], [7.827, 4.882, 1.444], [4.288, 5.826, 8.316], [5.104, 3.583, 5.304]], "O": [[0.266, 4.623, 0.2], [9.491, 5.454, 2.654], [10.243, 7.03, 5.35], [3.338, 7.399, 4.287], [8.827, 0.027, 2.397], [2.031, 2.178, 2.699], [7.636, 10.657, 7.961], [0.368, 10.156, 0.964], [0.603, 3.65, 8.323], [9.951, 1.045, 9.08], [7.964, 3.154, 0.019], [1.795, 6.788, 0.389], [9.874, 2.539, 6.312], [1.141, 10.611, 4.096], [6.986, 9.243, 5.769], [10.295, 8.754, 9.143], [9.01, 4.746, 5.202], [3.469, 2.06, 8.385], [1.041, 10.039, 7.456], [4.879, 10.503, 8.166], [6.609, 0.664, 0.249], [7.892, 0.769, 5.222], [3.751, 0.016, 3.284], [6.933, 3.317, 5.781], [4.668, 1.63, 6.175], [2.825, 3.317, 5.044], [4.609, 7.639, 7.216], [9.529, 9.889, 6.24], [5.896, 4.475, 1.397], [6.339, 5.571, 7.84], [4.314, 6.478, 1.73], [1.635, 5.132, 3.264], [6.102, 2.242, 8.345], [4.998, 4.205, 9.844], [8.7, 8.421, 3.355], [1.711, 7.835, 6.368], [8.584, 7.534, 7.402], [3.31, 4.274, 0.963], [7.871, 3.192, 2.807], [4.68, 6.511, 10.182], [1.365, 1.805, 10.323], [1.203, 4.988, 6.228], [6.733, 6.66, 5.077], [2.639, 7.123, 8.702], [4.58, 2.446, 3.686], [4.631, 5.025, 3.994], [8.169, 9.101, 0.082], [1.773, 1.571, 6.329], [6.418, 0.706, 2.762], [8.824, 3.887, 8.442], [0.915, 7.699, 3.08], [5.774, 8.87, 3.055], [10.161, 1.741, 3.977], [9.842, 7.181, 0.667], [5.076, 9.24, 0.061], [4.043, 1.364, 0.652], [3.094, 9.092, 1.685], [4.107, 4.426, 6.861], [6.771, 8.092, 8.934], [7.122, 6.353, 2.633], [2.737, 4.523, 8.945], [7.78, 5.713, 10.279], [10.441, 6.283, 8.259], [9.874, 2.068, 1.132], [3.24, 9.967, 5.635], [2.589, 9.552, 9.475]], "Si": [[7.956, 10.382, 6.453], [4.855, 1.386, 7.787], [4.702, 5.233, 0.593]]}}, "run_times": ["melt and quench on the learned potential PET-MAD-S 1.6 (with VASP's single points, to correct its pressure), 6 runs (99 atoms): 4,457 to 7,037 s each on 4 vCPUs (AMD EPYC, Intel Xeon).", "r²SCAN+rVV10 relaxation in VASP, 6 runs (99 atoms): 257 to 619 s each on 16 vCPUs (AMD EPYC, Intel Xeon).", "r²SCAN response to a field in VASP, 4 runs (99 atoms): 782 to 2,155 s each on 16 vCPUs (AMD EPYC, Intel Xeon).", "r²SCAN+rVV10 force constants in VASP, 4 runs (99 atoms): 511 to 1,377 s each on 16 vCPUs (AMD EPYC, Intel Xeon).", "r²SCAN+rVV10 elastic constants in VASP, 5 runs (99 atoms): 797 to 1,665 s each on 16 vCPUs (AMD EPYC, Intel Xeon).", "HSE06 levels in VASP, 4 runs (99 atoms): 162 to 368 s each on 16 vCPUs (AMD EPYC, Intel Xeon).", "r²SCAN optical spectrum in VASP, 4 runs (99 atoms): 736 to 934 s each on 16 vCPUs (AMD EPYC).", "r²SCAN+rVV10 elastic constants in VASP, with no result: 864 s on 16 vCPUs (AMD EPYC)."]}